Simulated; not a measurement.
{"formula": "KMnP", "space_group": "P4/nmm", "property": "band gap and magnetic moments under pressure", "method": {"name": "r²SCAN, from cells of slightly less and more volume with the shape and atoms relaxed, at 0 K", "program": "dft", "known_error": "In our tests of r²SCAN on nine mostly stiff crystals without moments, the gap's dE/d ln V was on average 1.0 eV from the measured one and its dE/dP 7 meV per GPa, though a soft crystal's error per GPa can be many times that, and those tests say nothing of a magnet's slopes."}, "notes": ["The remaining notes are on the crystal's structure and ground state.", "r²SCAN can choose the wrong magnetic order, or give one to a crystal that really has none."], "caution": "Some of these results are doubtful; see the notes after them.", "values": {"gap_slope_with_pressure_meV_per_GPa": -47.2, "gap_slope_with_log_volume_eV": 1.4, "least_direct_gap_slope_with_log_volume_eV": null, "log_moment_slope_with_log_volume": 0.2, "hydrostatic_bulk_modulus_GPa": 29.7}, "structure": {"origin_choice": 2, "cell": {"a": 4.215, "c": 7.688}, "sites": [["K", "2c", 0.25, 0.25, 0.3531], ["Mn", "2a", 0.75, 0.25, 0], ["P", "2c", 0.25, 0.25, 0.8256]], "relaxed_in": "r²SCAN", "starting_structure": "a measured one from the Crystallography Open Database"}, "ground_state": {"method": "r²SCAN", "program": "dft", "energy_above_hull_meV_per_atom": 0, "band_gap_eV": 1.25, "magnetic_order": "antiferromagnetic"}, "notes_on_the_results": {"notes": ["With 2% less and more volume (steps of 0.02 in ln V), and the shape and atoms relaxed, in the same magnetic order, the pressure changes by +0.65 and −0.54 GPa, which is a bulk modulus of 29.7 GPa. Each 1% of volume changes a by 0.21% and c by 0.58%.", "The r²SCAN gap changes by −28 meV when squeezed and by +28 meV when stretched, so dE/d ln V is 1.40 eV and dE/dP is −47.2 meV per GPa.", "The least direct gap changes by +41 meV when squeezed and by −53 meV when stretched. Those make no single slope. The squeezed side alone gives a dE/d ln V of −2.07 eV and the stretched side −2.64, and neither counts as a result.", "The integral of the spin density's size, which is 1.48 μB per atom, changes by −0.42% when squeezed and by +0.38% when stretched, so d ln m/d ln V is 0.20.", "The remaining notes are on the crystal's structure and ground state.", "Without a U, the gap in r²SCAN of a compound with moments on an open d shell can be several times too narrow."]}, "run_times": {"this_property": ["r²SCAN relaxation in a fixed cell, 7 runs (12 atoms, 243 k-points, spin-polarised): from 9 s (1 step) to 17 s (3 steps) on 16 vCPUs (AMD EPYC), summing to 88 s.", "r²SCAN single point with band energies, 3 runs (12 atoms, 243 k-points, bands at 29 k-points, spin-polarised): 9 to 11 s each on 16 vCPUs (AMD EPYC), summing to 31 s.", "Together these used 32 vCPU-minutes."]}}